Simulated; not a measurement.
{"formula": "Na3UO4", "space_group": "I4/mmm", "property": "effective masses", "method": {"name": "r²SCAN+U without spin–orbit coupling or phonons, as the bare bands' conductivity masses, averaged over each edge's carriers at 300 K", "program": "The DFT code and BoltzTraP2 26.3.1"}, "notes": ["A carrier's mass is the harmonic mean over directions.", "The distance to the next band is the least at one k-point, among the states within 0.1 eV of the edge.", "The masses are averaged over magnetic domains.", "The moments are held in their order, which a real crystal may have lost at 300 K. Another order, even of nearly the same energy, can halve or double a heavy mass.", "Values are capped at 50 mₑ. A heavier mass is only rough, and the interpolation's noise can make it far too light.", "These masses can depend strongly on the U, and with the same U two codes differed by a quarter in one of our tests. Real carriers in such a crystal may hop as small polarons, which are left out.", "In reality an actinide's 5f bands are much changed by spin–orbit coupling and by correlation, which are left out, so the figures for any edge that is made of them are only a rough guide.", "The remaining notes are on the crystal's structure and ground state.", "The ground state's moments on uranium are the spins alone, without the orbital moments that spin–orbit coupling brings. The real moments on uranium, and their order, may be quite different, or they may vanish.", "In our tests on UO₂, CeO₂ and CeF₃, the gap in r²SCAN+U was about 1 to 3 eV too narrow (against the measured gaps in Chen and Kaltsoyannis, J. Phys. Chem. C 126, 11426, 2022; Lukens et al., Chemical Science, 2023; and Itoh et al., Journal of Luminescence, 2009).", "With spin–orbit coupling a gap in r²SCAN+U is usually too narrow, so it needn't be nearer the real one than the gap without.", "r²SCAN+U can choose the wrong magnetic order, or give one to a crystal that really has none."], "caution": "Some of these results are doubtful; see the notes after them.", "values": {"electron_mass_mₑ": 4.5, "electron_masses_by_direction_mₑ": {"in the ab plane": 3.0, "along c": "over 50"}, "electron_density_of_states_mass_mₑ": 12, "effective_density_of_conduction_states_at_300_K_per_cm3": 1.1e+21, "distance_to_the_next_conduction_band_of_its_spin_eV": 0.0, "hole_mass_mₑ": "over 50", "hole_masses_by_direction_mₑ": {"in the ab plane": "over 50", "along c": "over 50"}, "hole_density_of_states_mass_mₑ": 45, "effective_density_of_valence_states_at_300_K_per_cm3": 7.6e+21, "distance_to_the_next_valence_band_of_its_spin_eV": 0.99}, "structure": {"cell": {"a": 4.634, "c": 9.858}, "sites": [["Na", "2a", 0, 0, 0], ["Na", "4d", 0, 0.5, 0.25], ["U", "2b", 0, 0, 0.5], ["O", "4c", 0, 0.5, 0], ["O", "4e", 0, 0, 0.2985]], "relaxed_in": "r²SCAN+U (U = 1 eV on uranium)", "starting_structure": "a guess, made by putting other elements into another crystal's structure, and relaxing or resizing it with learned potentials"}, "ground_state": {"method": "r²SCAN+U", "program": "dft", "energy_above_hull_meV_per_atom": 0, "magnetic_order": "antiferromagnetic"}, "notes_on_the_results": {"notes": ["Electrons: 3.01 mₑ in the ab plane and 1100 along c, with a harmonic mean of 4.51. Their density-of-states mass, with all bands and valleys, is 12.1 mₑ. At the edge's own wavevector, the next band of its spin lies 0.01 eV higher. Among the states within 0.1 eV of the edge, that vertical distance falls to zero.", "Holes: 4800 mₑ in the ab plane and 1100 along c, with a harmonic mean of 2300. Their density-of-states mass, with all bands and valleys, is 45.2 mₑ. At the edge's own wavevector, the next band of its spin lies 1.43 eV lower. Among the states within 0.1 eV of the edge, that vertical distance falls to about 0.99 eV.", "The magnetic cell is twice as large as the crystal's primitive cell. That folds the bands, so the next band can be the same one, brought from another wavevector."], "on_the_method": {"known_error": "We have no test on magnets or on bands as narrow as its electrons' and holes', whose masses depend strongly on the functional and the U, and whose real carriers often hop as small polarons."}}, "run_times": {"this_property": ["r²SCAN+U single point with band energies, 6 runs (16 atoms, 216 k-points, spin-polarised): from 23 s (bands at 1 k-point) to 92 s (bands at 320 k-points) on 16 vCPUs (Intel Xeon), summing to 5.0 min.", "BoltzTraP2, band interpolation and Boltzmann transport (16 atoms, 12 bands, 324 irreducible k-points): 9 s on 4 vCPUs (AMD EPYC).", "Together these used 81 vCPU-minutes."]}}